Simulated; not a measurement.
{"formula": "BaRh2Si", "space_group": "Pmmn", "property": "optical response and colour of a metal", "method": {"name": "r²SCAN", "program": "dft", "known_error": "In our tests on 21 metals, its reflectance near 633 nm missed the measured one by 4 percentage points in the median, but by 19 to 28 in copper, TiN and AuAl₂, and in an earlier test by 38 in VN."}, "notes": ["The spectrum is that of independent particles, without local fields or spin–orbit coupling. The free electrons' damping isn't calculated, but taken as 0.1 eV. The transitions between bands are smeared by 0.1 eV, and their lifetimes, which would smooth peaks and dips, are left out.", "A reflectance is a flat surface's at normal incidence, and the colour is that of its mirror reflection in daylight. They and ε are means over polarisations. The film is free-standing and has that mean ε, and the sunlight is AM1.5G. The sphere is far smaller than the wavelength, and a value for a range is a mean over photon energy.", "The lowest plasmon is taken as the first energy at which ε₁ rises through zero with an ε₂ under 2, or under 5 if that zero is sharp. The strongest peak of energy loss can lie far higher. Over 8 eV ε₁ often grazes zero, so the plasmon can be many eV wide, and another zero could have counted. Its energy hasn't been tested against measurement."], "structure": {"origin_choice": 2, "cell": {"a": 4.043, "b": 6.167, "c": 6.741}, "sites": [["Ba", "2a", 0.25, 0.25, 0.1258], ["Rh", "4e", 0.25, 0.0323, 0.637], ["Si", "2b", 0.25, 0.75, 0.3853]], "relaxed_in": "r²SCAN", "starting_structure": "a calculated one from the Alexandria database"}, "values": {"unscreened_plasma_energy_of_free_electrons_eV": 3.22, "least_unscreened_plasma_energy_over_polarisations_eV": 2.03, "polarisation_of_plasmon_and_onset": "along a", "lowest_plasmon_eV": 17.1, "interband_onset_eV": null, "reflectance_percent": {"450 nm": 46, "550 nm": 51, "633 nm": 50, "650 nm": 49}, "permittivity_at_633_nm": {"ε1": 3.9, "ε2": 18}, "interband_ε2": {"0.5 eV": 30, "0.75 eV": 30, "1 eV": 30, "1.25 eV": 25, "1.5 eV": 17, "2 eV": 18, "3 eV": 12, "5 eV": 5.6}, "colour_CIELAB": {"L*": 76, "a*": -2, "b*": 4, "C*": 5}, "sunlight_absorbed_by_an_opaque_piece_percent": 48, "daylight_through_a_10_nm_film_percent": 27, "width_of_hyperbolic_range_eV": 0.0, "absorption_of_a_small_sphere_in_water_um2_per_um3": {"400 to 700 nm": 16, "700 to 1350 nm": 4.9}, "mean_interband_ε2_from_800_to_2500_nm": 27}, "ground_state": {"method": "r²SCAN", "program": "dft", "energy_above_hull_meV_per_atom": 57, "magnetic_order": "none"}, "notes_on_the_results": {"notes": ["The free electrons' plasma energy is 3.22 eV (3.7 along a, 3.7 along b and 2.0 along c). The plasmon is given for light polarised along a, where the crystal conducts best. That polarisation's ε₁ first rises through zero at 0.44 eV, but with an ε₂ of 66 that is too damped to count as a plasmon. The lowest zero that is sharp, or has little loss, is the plasmon at 17.10 eV.", "Up to 8 eV, the mean ε₂ of the transitions between bands has a local peak of 34 at 0.6 eV. For light polarised along a, the ε₂ of the transitions between bands is already over 1 at 0.3 eV, the lowest energy that is looked at, so no onset is given. A clear window, in which it stays under 1 just above the plasmon, is looked for only where the plasmon lies under 5 eV.", "At 633 nm, by axis, ε is 1.2 + 16i along a, −1.9 + 23i along b and 13 + 13i along c. Depending on the polarisation, it reflects 49% along a, 58% along b and 42% along c, a contrast of 16 points.", "The absorption of a small sphere of it in water has no strong, clear peak between 0.5 and 5 eV, but rises to 81 μm² per μm³ by 5 eV. The sphere's plasmon needs ε₁ near −3.5 and a small ε₂.", "From 4.27 eV to 8 eV, the highest that is looked at, ε₁ is negative for one polarisation and positive for another, and that is the widest of several such stretches. But to count as hyperbolic it has to be larger in size than ε₂ in both, and no such range is 0.05 eV wide. Within that stretch it comes nearest at 5.60 eV, where ε is −2.4 + 4.3i along a, 0.02 + 4.2i along b and 1.8 + 4.6i along c."]}, "run_times": {"this_property": ["r²SCAN single point with independent-particle optics (8 atoms, 400 k-points, 200-point k-mesh for the optics, 129 bands, k·p interpolation between the k-points): 75 s on 4 vCPUs (AMD EPYC)."]}}